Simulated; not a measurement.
{"formula": "Cs2Pd4U6S17", "space_group": "P4/mnc", "property": "electric field gradients and quadrupole couplings", "method": {"name": "r²SCAN", "program": "dft", "known_error": "In our tests on 74 crystals, none a known magnet or with a U, 83 quadrupole couplings lay typically 10% from the measured ones, but small ones can be far off, and in four salts with nearly degenerate d orbitals Fe's Mössbauer splittings were mostly 1.6 to 3 times too large."}, "notes": ["The gradients are for atoms at rest. Vzz is the tensor's principal value of largest size. A coupling is the size of eQVzz/h, for the isotope's tabulated quadrupole moment Q (Stone, IAEA, INDC(NDS)-0833, 2021). A site's number counts its element's sites in the structure's order.", "Spin–orbit coupling is left out, which can move the gradients at and beside U. In our tests it moved some heavy elements' by next to nothing, and Bi's in Bi₂Se₃ by over half.", "The gradients are those of the magnetic state, whose order, uneven filling of the orbitals or slight distortion can give a site a gradient or an asymmetry that the structure's symmetry forbids. Where it makes a site's atoms differ, the largest is given. An NQR line leaves out the hyperfine field of that order, which would split it.", "The remaining notes are on the crystal's structure and ground state.", "A partly filled 5f shell has several states in r²SCAN, and a calculation can end in one that is up to 0.1 eV per atom above the lowest, with another gap and another ranking of the magnetic orders.", "The ground state's moments on uranium are the spins alone, without the orbital moments that spin–orbit coupling brings. The real moments on uranium, and their order, may be quite different, or they may vanish.", "r²SCAN puts the filled 5f levels of uranium too high and the empty ones too low, so the real gap may be much wider than r²SCAN's.", "r²SCAN can choose the wrong magnetic order, or give one to a crystal that really has none."], "caution": "Some of these results are doubtful; see the notes after them.", "structure": {"cell": {"a": 10.49, "c": 12.917}, "sites": [["Cs", "4e", 0, 0, 0.287], ["Pd", "8h", 0.1426, 0.4311, 0], ["U", "4d", 0, 0.5, 0.25], ["U", "8h", 0.1177, 0.7596, 0], ["S", "2a", 0, 0, 0], ["S", "16i", 0.0772, 0.7015, 0.3708], ["S", "16i", 0.0919, 0.2788, 0.1294]], "relaxed_in": "r²SCAN", "starting_structure": "a calculated one from the Materials Project"}, "values": {"sites": {"Cs": {"Vzz_1e21_V_per_m2": 5.38, "asymmetry": 0.0, "isotope": "133Cs", "quadrupole_coupling_size_MHz": 0.446, "highest_NQR_line_MHz": 0.096}, "Pd": {"Vzz_1e21_V_per_m2": null}, "U1": {"Vzz_1e21_V_per_m2": null}, "U2": {"Vzz_1e21_V_per_m2": null}, "S1": {"Vzz_1e21_V_per_m2": -0.39, "asymmetry": 0.0, "Vzz_axis": "along c", "isotope": "33S", "quadrupole_coupling_size_MHz": 0.649, "highest_NQR_line_MHz": 0.324}, "S2": {"Vzz_1e21_V_per_m2": 10.8, "asymmetry": 0.17, "Vzz_axis": "towards a neighbouring Pd", "isotope": "33S", "quadrupole_coupling_size_MHz": 18.1, "highest_NQR_line_MHz": 9.11}, "S3": {"Vzz_1e21_V_per_m2": 8.66, "asymmetry": 0.25, "Vzz_axis": "towards a neighbouring Pd", "isotope": "33S", "quadrupole_coupling_size_MHz": 14.5, "highest_NQR_line_MHz": 7.34}}}, "ground_state": {"method": "r²SCAN", "program": "dft", "energy_above_hull_meV_per_atom": 0, "magnetic_order": "ferromagnetic"}, "notes_on_the_results": {"notes": ["In 10²¹ V/m², Vzz comes out as −2.66 (asymmetry 0.01) at Pd. That isn't given as a value, since it's what is left of large parts that cancel, on which our codes have disagreed.", "In 10²¹ V/m², Vzz comes out as −16.5 (asymmetry 0.81) at U1 and −11.7 (asymmetry 0.70) at U2. That isn't given as a value, since the f shell may be partly filled, and this calculation can't be relied on for which of its orbitals are filled.", "By Löwdin's projections, S1's p orbital along the axis of Vzz holds 1.55 electrons, and the two across it 1.48 each on average; S2's p orbital along the axis of Vzz holds 1.37 electrons, and the two across it 1.56 each on average; S3's p orbital along the axis of Vzz holds 1.41 electrons, and the two across it 1.55 each on average. These counts move charge from anions to cations, so they compare only between sites with like neighbours, and to about 0.03 electron. In our tests an imbalance of under 0.2 electron followed the gradient poorly.", "Where the asymmetry is near 1, Vzz's sign and axis say little.", "The remaining notes are on the crystal's structure and ground state.", "The ground state's band edges weren't searched for again with spin–orbit coupling, so its gap with that may be too wide."]}, "run_times": {"this_property": ["r²SCAN single point with electric field gradients (58 atoms, 36 k-points, spin-polarised): 10 min on 16 vCPUs (AMD EPYC).", "r²SCAN single point (58 atoms, 36 k-points, spin-polarised): 6.0 min on 16 vCPUs (AMD EPYC).", "Together these used 4.3 vCPU-hours."]}}